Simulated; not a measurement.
{"reaction": "BiCl2(NMe2) → BiCl2 + NMe2", "what": "Loss of NMe2 from dichloro(dimethylamido)bismuth as a radical, in the gas", "ligands": {"NMe2": "dimethylamido"}, "about": "Each species is calculated as one uncharged molecule in vacuum, in its lowest form found, whatever its form in a real solid, liquid or vapour. Molecules are chosen to fill series, and some have never been made.", "series": ["Loss of NMe2 from MCl2(NMe2) as a radical, in the gas", "Loss of X from BiCl2X as a radical, in the gas", "Loss of NMe2 from Bi(NMe2)Z2 as a radical, in the gas"], "method": {"program": "The DFT code, in Gaussian basis sets, with all electrons and scalar relativity (X2C).", "structures": "Shapes, conformers and spins were searched with the learned potential OrbMol-v2. The lowest few of each spin were then relaxed in PBE0-D3(BJ), which also gave the harmonic vibrations. That used x2c-TZVPPall on C and H, and the energies' basis on other atoms.", "energies": "Single points on those structures, each with a search for lower electronic states, in x2c-TZVPPall (quadruple zeta from K on) with added diffuse functions, and with no counterpoise correction. Open shells are unrestricted, and so is a singlet where that lowers it. Each species has the spin that is lowest in ωB97M-V, which is the main method. ωB97M(2) is a double hybrid.", "CCSD(T)": "On restricted Hartree–Fock orbitals, in x2c-TZVPPall, plus MP2's change on going to x2c-QZVPPall with added diffuse functions. Hf to Hg instead have cc-pwCVTZ-PP and cc-pwCVQZ-PP, with core potentials. The valence is correlated, with any shells just under it, and the rest is frozen. It isn't extrapolated to a complete basis.", "thermal_terms": "An ideal gas at 1 bar, of rigid rotors with PBE0-D3(BJ)'s unscaled harmonic vibrations. The entropy of modes under about 100 cm⁻¹ is damped by Grimme's formula. Only one conformer counts, so entropies and free energies of floppy molecules are rough. All the methods share these terms, and the spin–orbit shift.", "charges_and_bond_orders": "Intrinsic charges and spin populations come from the DFT code's own form of intrinsic atomic orbitals, and bond orders are Wiberg–Mayer indices in similar orbitals.", "spin_orbit_coupling": "Its shift is that of self-consistent two-component PBE0, in a triple-zeta basis with spin–orbit core potentials on heavy atoms. A light degenerate radical has its first-order lowering instead, and a free F, Cl or Br atom has its hydride's shift plus that lowering (an atom's from the DFT code's built-in PBE atom)."}, "check_against_measurements": "This reaction counts as unchecked, as the check had too few cases like it. On 36 measured main-group bond enthalpies (nearly all to H, halogens or alkyls, and none of them to Ga or In), ωB97M-V is off by a mean of 10 kJ/mol (3.1%), and passes the marks that were set beforehand.", "check_of_the_search": "Of 139 random reactions that were searched again, with 2.5 times the effort and other random starts, 0 of 263 species and 2 of 32 saddles came out over 4 kJ/mol lower. The largest fall in a barrier was 41 kJ/mol (13%). The reaction enthalpies moved by a mean of 0.1 kJ/mol (0.04%). That leaves out 1 whose repeat hadn't ended.", "products_less_reactants": {"enthalpy_at_298_K_kJ_per_mol": {"ωB97M-V": 181.6, "PBE0-D3(BJ)": 178.5, "r²SCAN-D4": 169.9, "ωB97M(2)": 196.8, "CCSD(T)": 195.4}, "agreement": "The 5 values agree on its sign. They span 27 kJ/mol, or 15% of ωB97M-V's.", "its_parts_kJ_per_mol": {"ωB97M-V electronic energy": 210.5, "spin–orbit shift": -18.2, "PBE0-D3(BJ) zero-point energy": -12.0, "heating to 298 K": 1.3}, "PBE0-D3(BJ)_entropy_at_298_K_J_per_mol_K": 179, "ωB97M-V_Gibbs_energy_at_1_bar_kJ_per_mol": {"298 K": 128, "500 K": 91, "700 K": 55}, "D3(BJ)_dispersion's_part_of_PBE0's_value_kJ_per_mol": 15.7}, "the_broken_bond_in_PBE0-D3(BJ)": {"ligand": "NMe2", "distances_Å": {"Bi–N": 2.101}, "bond_order": 0.9, "relaxed_force_constant_N_per_m": 233, "ligand's_intrinsic_charge_e": -0.29, "ligand's_Bader_charge_e": -0.41, "electronic_energy_to_part_the_unrelaxed_fragments_kJ_per_mol": 210, "their_relaxation_afterwards_kJ_per_mol": {"the rest": -1, "the ligand": -2}}, "ceilings_on_the_rate": {"method": "A rough ceiling, as no path was searched: the equilibrium constant, times the rate at which the two products would rejoin if every collision of hard spheres 5 Å across did so, and at most kT/h. A barrier to rejoining, a change of spin or the need to line up makes the real rate lower, perhaps by powers of ten. It's the forward rate alone, in the high-pressure limit, so a small molecule at a reactor's pressure can be far slower, and a surface far faster. The rates aren't checked against measurements, and an error of 10 kJ/mol changes one 8-fold at 300 °C. The methods share their entropies, whose error can be tenfold too, and isn't in the spread.", "200 °C": {"log10_of_the_rate_per_s": {"ωB97M-V": -0.8, "PBE0-D3(BJ)": -0.5, "r²SCAN-D4": 0.5, "ωB97M(2)": -2.5, "CCSD(T)": -2.4}, "spread_across_methods_in_powers_of_ten": 3.0, "in_ωB97M-V": {"set_by": "the products' parting", "ΔH_kJ_per_mol": 180, "log10_of_the_prefactor_of_exp(−ΔH/RT)_per_s": 19.0}}, "300 °C": {"log10_of_the_rate_per_s": {"ωB97M-V": 2.6, "PBE0-D3(BJ)": 2.9, "r²SCAN-D4": 3.7, "ωB97M(2)": 1.3, "CCSD(T)": 1.4}, "spread_across_methods_in_powers_of_ten": 2.4, "in_ωB97M-V": {"set_by": "the products' parting", "ΔH_kJ_per_mol": 179, "log10_of_the_prefactor_of_exp(−ΔH/RT)_per_s": 18.9}}, "400 °C": {"log10_of_the_rate_per_s": {"ωB97M-V": 5.1, "PBE0-D3(BJ)": 5.3, "r²SCAN-D4": 6.0, "ωB97M(2)": 3.9, "CCSD(T)": 4.0}, "spread_across_methods_in_powers_of_ten": 2.1, "in_ωB97M-V": {"set_by": "the products' parting", "ΔH_kJ_per_mol": 177, "log10_of_the_prefactor_of_exp(−ΔH/RT)_per_s": 18.8}}}, "species": [{"species": "BiCl2(NMe2)", "name": "dichloro(dimethylamido)bismuth", "formula": "C2H6BiCl2N", "spin": "singlet", "starts_relaxed": {"by the learned potential": 24, "by DFT, until clearly higher": 1}, "in_PBE0-D3(BJ)": {"bonds_to_the_centre": [{"ligand": "Cl", "count": 1, "distances_Å": {"Bi–Cl": 2.468}, "bond_order": 0.75, "relaxed_force_constant_N_per_m": 165, "ligand's_intrinsic_charge_e": -0.45}, {"ligand": "Cl", "count": 1, "distances_Å": {"Bi–Cl": 2.433}, "bond_order": 0.84, "relaxed_force_constant_N_per_m": 194, "ligand's_intrinsic_charge_e": -0.4}, {"ligand": "NMe2", "count": 1, "distances_Å": {"Bi–N": 2.101}, "bond_order": 0.9, "relaxed_force_constant_N_per_m": 233, "ligand's_intrinsic_charge_e": -0.29}], "angles_degrees": {"Cl–Bi–Cl": [98], "Cl–Bi–N": [96, 99]}, "centre's_charge_e": {"intrinsic": 1.14, "Bader": 1.53}, "dipole_moment_D": 3.68, "highest_filled_level_eV": -6.82, "orbital_gap_eV": 5.0, "zero_point_energy_kJ_per_mol": 219.4, "entropy_at_298_K_J_per_mol_K": 419, "strongest_harmonic_infrared_bands_[cm⁻¹,km/mol]": [[303, 74], [963, 76], [2981, 58], [2989, 65], [3045, 61]], "atoms_Å": "Bi 0.000 0.000 0.000; Cl -0.239 2.140 -1.207; Cl -0.524 -1.477 -1.860; C 2.735 -0.338 -1.416; N 2.087 -0.211 -0.131; C 2.786 0.699 0.752; H 2.181 -1.019 -2.060; H 2.837 0.626 -1.934; H 3.740 -0.751 -1.274; H 2.916 1.702 0.322; H 2.257 0.806 1.706; H 3.780 0.300 0.984"}}, {"species": "BiCl2", "name": "bismuth dichloride", "formula": "BiCl2", "spin": "doublet", "⟨S²⟩_in_ωB97M-V": 0.753, "starts_relaxed": {"by the learned potential": 8, "by DFT, until clearly higher": 3}, "in_PBE0-D3(BJ)": {"bonds_to_the_centre": [{"ligand": "Cl", "count": 2, "distances_Å": {"Bi–Cl": 2.427}, "bond_order": 0.91, "relaxed_force_constant_N_per_m": 201, "ligand's_intrinsic_charge_e": -0.38}], "angles_degrees": {"Cl–Bi–Cl": [99]}, "centre's_charge_e": {"intrinsic": 0.76, "Bader": 1.06}, "centre's_intrinsic_spin_population": 0.92, "dipole_moment_D": 3.56, "highest_filled_level_eV": -6.25, "orbital_gap_eV": 2.89, "zero_point_energy_kJ_per_mol": 4.7, "entropy_at_298_K_J_per_mol_K": 319, "strongest_harmonic_infrared_bands_[cm⁻¹,km/mol]": [[106, 2], [327, 71], [347, 27]], "atoms_Å": "Bi 0.000 0.000 0.000; Cl 1.203 -1.969 0.754; Cl -2.207 -0.580 0.827"}}, {"species": "NMe2", "name": "dimethylaminyl radical", "formula": "C2H6N", "smiles": "C[N]C", "spin": "doublet", "⟨S²⟩_in_ωB97M-V": 0.754}], "run_times": ["search over shapes, conformers and spins, with the learned potential OrbMol-v2, 3 runs (3 to 12 atoms): 9 to 46 s each on 4 vCPUs (AMD EPYC).", "PBE0-D3(BJ) relaxations and vibrations, in the DFT code (12 atoms): 196 s on 8 vCPUs (AMD EPYC).", "single points in four functionals, with PBE0's charges and bond orders, in the DFT code (12 atoms): 117 s on 8 vCPUs (AMD EPYC).", "PBE0-D3(BJ) relaxations and vibrations, in the DFT code, 2 runs (3 to 9 atoms): 16 to 240 s each on 4 vCPUs (AMD EPYC).", "single points in four functionals, with PBE0's charges and bond orders, in the DFT code, 2 runs (3 to 9 atoms): 31 to 51 s each on 4 vCPUs (AMD EPYC).", "PBE0 single points without and with spin–orbit coupling, in the DFT code, 3 runs (3 to 12 atoms): 20 to 23 s each on 4 vCPUs (AMD EPYC).", "CCSD(T) in a triple-zeta basis, and MP2 in a quadruple-zeta one, in the DFT code (12 atoms): 106 s on 16 vCPUs (AMD EPYC).", "CCSD(T) in a triple-zeta basis, and MP2 in a quadruple-zeta one, in the DFT code, 2 runs (3 to 9 atoms): 28 to 29 s each on 8 vCPUs (AMD EPYC).", "PBE0-D3(BJ) single points of the two unrelaxed fragments, in the DFT code (3 atoms): 14 s on 4 vCPUs (AMD EPYC)."]}